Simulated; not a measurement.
{"property": "core-level binding energies and their shifts (XPS)", "surface": "bare CoSi₂(111), ending in a Si–Co–Si trilayer", "species": "Ti(NMe2)4 (tetrakis(dimethylamido)titanium), adsorbed whole. 3 of its N are each bonded to 1 Si of the surface; its Ti is bonded to 1 Co of the surface.", "structure_from": "r²SCAN+rVV10 in our DFT code relaxed it, after a search with a learned potential. It's the lowest structure found in which the adsorbate stays whole, and its reactions, which may lead lower, weren't searched for. In that functional it lies at -3.11 eV from the clean slab and the free adsorbate.", "series": ["Core levels after adsorption of compounds of Ti on bare CoSi₂(111), ending in a Si–Co–Si trilayer, changing the ligands", "Core levels after adsorption of the compounds M(NMe2)4 on bare CoSi₂(111), ending in a Si–Co–Si trilayer, changing the central atom M", "Core levels after adsorption of Ti(NMe2)4 on bare silicides and aluminides, changing the compound"], "slab": "The slab was cut from the bulk crystal, with 3 Si–Co–Si trilayers. The lowest is held at the bulk's places. Here its cell has 54 Si, 27 Co, Ti, 8 C, 4 N and 24 H in all, on 1.10 nm², which makes 0.91 of the added species per nm².", "definition": "A binding energy is the energy that takes one electron out of that atom's core shell, with the other electrons relaxed and the nuclei held, as in the main line of an X-ray photoelectron spectrum (XPS). It counts from the Fermi level. For a shift from a gas, the clean face's work function is added. A shift is this line less the other, so that a positive one is a higher binding energy. Its initial-state part is the change in the depth of the shell's Kohn–Sham level without a hole, and its final-state part is the rest, which is negative where the hole is better screened. Satellites, multiplets and vibrations are left out.", "method": "Plane-wave PAW DFT in VASP 6.6.1, in r²SCAN, RPBE and PBEsol, all on that one structure, with a cutoff of 450 eV, real-space projectors, Gaussian smearing of 0.15 eV, a shifted 3×3 mesh, and the Coulomb kernel cut off across the vacuum. The PAW files are Si_GW, Co, Ti_sv, C, N_GW and H. Each energy is the difference of two self-consistent total energies, with and without the hole (ΔSCF). The hole is spherical and has no spin, and the rest of the core is frozen. The runs have no spin. The electron goes to the Fermi level. Our own classical correction, for a charge and its mirror image with the calculated dipole, takes out the repulsion of the hole's periodic images. Charges are Bader's, from critic2, and count the hole's own. They're only a rough guide to a shift, since a hole makes its atom's basin swell, and the border between two atoms of one element moves easily. So a species' gain of Bader electrons overstates what the hole draws from the slab, most of all where its atom is bonded to the surface. A bond here is a distance within about 0.4 Å of the sum of two covalent radii.", "scale": "The calculation gives only differences, so each functional is made to match one measured line of each element, which no shift depends on: Ti 2p3/2 at 453.8 eV from the Fermi level in titanium (as given by the X-Ray Data Booklet); N 1s at 405.52 eV in NH3 gas (as given by Jana and Herbert, 2023); C 1s at 290.84 eV in CH4 gas (as given by Wang and Chong, 2025); Co 2p3/2 at 778.06 eV from the Fermi level in CoTe₂ (as given by Shelke et al., 2025); Si 2p3/2 at 107.1 eV in SiH4 gas (our estimate from the 107.3 eV that Ozaki et al., 2016 give for Si 2p, which we take for the doublet's centre).", "known_errors": "Our lab check was on faces of metals, clean and with atoms or small molecules. r²SCAN missed 19 measured shifts of the substrate's own top atoms by 0.07 eV on average, or 20% of their mean size (RPBE by 0.06 eV and PBEsol by 0.06 eV), and by 0.1 at most, and had the right sign in 15 of the 15 of 0.2 eV or more. It missed 34 binding energies by 0.20 eV on average, or 0.05% (RPBE by 0.26 eV and PBEsol by 0.27 eV), and by 0.7 at most. In a change of those from one species or surface to another it missed by 0.29 eV, or 23% of the changes' mean size. That met our own marks. It had no case like this one, with such a species on this sort of substrate, so these values' errors may be larger. A transition metal's own line in a compound is less sure: r²SCAN missed 6 measured shifts of Ti, Cr, Fe and Co between gases by 0.45 eV on average, or 18% (HSE06 by 0.30 eV). The scale of Ti and Co is set in a metallic crystal, and carries over to other materials less well. On such scales r²SCAN's binding energies of gases were off from measurements by -0.1 to +0.1 eV for Sn, -1.2 to -0.3 eV for Ti, -1.1 to -0.3 eV for Cr, +0.3 to +0.4 eV for Fe and +0.2 to +0.9 eV for Co (at most 0.3%), and no other element was tested. A distance between such a line and another element's has that error too, and shifts between like compounds should be surer. On the molecules by which we chose the PAW files, r²SCAN's shifts differed on average from those of all-electron PySCF, whose whole core relaxes, by 0.09 eV for Ti (3%; 3 molecules; 0.10 eV in the final-state part alone), 0.04 eV for N (1%; 8 molecules; 0.02 eV in the final-state part alone), 0.05 eV for C (1%; 10 molecules; 0.03 eV in the final-state part alone), 0.04 eV for Co (5%; 2 molecules; 0.17 eV in the final-state part alone) and 0.18 eV for Si (7%; 6 molecules; 0.11 eV in the final-state part alone). In tests on Al, Cu or Ru, a line moved by 0.02 eV on average and 0.07 at most with the holes twice as far apart, at the same coverage (6 holes, in PBEsol); by 0.01 eV on average and 0.02 at most with a finer k-mesh (6 holes, in PBEsol); by 0.04 eV on average and 0.14 at most with a cutoff of 600 eV and exact projectors (6 holes, in r²SCAN). At the top of a tall species the holes' distance moved one by 0.11 eV. No thicker slab of a metal was tested. No shift of a surface species from a free molecule was checked against measurements, and such a one also has the error of the face's vacuum level. The lines are for this coverage, and include the field of the species in the other cells. In three PBEsol tests outside metals, a quarter of the coverage moved a line by 0.14 to 0.37 eV, or 14 to 27% of the species' change to the vacuum level. A line also depends on its structure: bonds 0.02 Å shorter moved one molecule's Hf 4f by 0.22 eV.", "substrate": {"about": "Its own lines are of a hole in a supercell of 81 atoms of the bulk crystal, at the slab's calculated lattice. The scales' crystals have lattices of their own, so even a pure metal's line can differ a little from the one that sets its scale.", "binding_energy_eV": {"Co 2p3/2": {"r²SCAN": 778.54, "RPBE": 778.61, "PBEsol": 778.59}, "Si 2p3/2": {"r²SCAN": 99.39, "RPBE": 99.5, "PBEsol": 99.58}}, "clean_face's_work_function_eV": {"r²SCAN": 5.29, "RPBE": 5.06, "PBEsol": 5.2}, "work_function_with_the_species_in_r²SCAN_eV": 3.24}, "lines": [{"line": "Ti 2p3/2", "atom": "Ti1", "which_is": "Ti in Ti(NMe2)4, bonded to 4 N, and to Co of the surface", "atoms_like_it_with_itself": 1, "bond_lengths_ang": {"N": [1.97, 2.21, 2.21, 2.21], "surface Co": [3.24]}, "height_over_the_clean_face's_outermost_heavy_atom_ang": 1.8, "doubt": "So cases with and without spin compare poorly.", "binding_energy_eV": {"RPBE": 455.21, "PBEsol": 455.18}, "shifts": [{"from": "free Ti(NMe2)4's Ti bonded to 4 N", "eV": {"r²SCAN": 0.03, "RPBE": -0.13, "PBEsol": 0.07}, "initial-state_part_in_r²SCAN_eV": 3.17, "final-state_part_in_r²SCAN_eV": -3.14}], "in_r²SCAN": {"bader_charge_without_and_with_the_hole_e": [1.83, 1.45], "species'_gain_of_bader_electrons_with_the_hole": 1.18, "correction_for_the_hole's_images_already_included_eV": 0.0}}, {"line": "N 1s", "atom": "N2", "which_is": "N in Ti(NMe2)4, bonded to 2 C and Ti, and to Si of the surface", "atoms_like_it_with_itself": 3, "bond_lengths_ang": {"C": [1.47, 1.48], "Ti": [2.21], "surface Si": [1.85]}, "height_over_the_clean_face's_outermost_heavy_atom_ang": 1.9, "binding_energy_eV": {"r²SCAN": 398.87, "RPBE": 398.91, "PBEsol": 399.07}, "shifts": [{"from": "free Ti(NMe2)4's N bonded to 2 C and Ti", "eV": {"r²SCAN": 1.33, "RPBE": 1.2, "PBEsol": 1.27}, "initial-state_part_in_r²SCAN_eV": 3.37, "final-state_part_in_r²SCAN_eV": -2.04}], "in_r²SCAN": {"bader_charge_without_and_with_the_hole_e": [-1.49, -1.33], "species'_gain_of_bader_electrons_with_the_hole": 0.58, "correction_for_the_hole's_images_already_included_eV": -0.01}}, {"line": "C 1s", "atom": "C3", "which_is": "C in Ti(NMe2)4, bonded to 3 H and N", "atoms_like_it_with_itself": 8, "bond_lengths_ang": {"H": [1.09, 1.09, 1.09], "N": [1.48]}, "height_over_the_clean_face's_outermost_heavy_atom_ang": 2.5, "binding_energy_eV": {"r²SCAN": 285.38, "RPBE": 285.39, "PBEsol": 285.38}, "shifts": [{"from": "free Ti(NMe2)4's C bonded to 3 H and N (the mean of 8 such atoms, at 290.83 eV in r²SCAN, which lie from 290.77 to 290.88)", "eV": {"r²SCAN": -0.16, "RPBE": -0.31, "PBEsol": -0.22}, "initial-state_part_in_r²SCAN_eV": 1.91, "final-state_part_in_r²SCAN_eV": -2.07}], "in_r²SCAN": {"bader_charge_without_and_with_the_hole_e": [0.28, -0.81], "species'_gain_of_bader_electrons_with_the_hole": 0.54, "range_of_the_like_atoms'_initial-state_shifts_from_this_one_eV": [-0.01, 0.2], "correction_for_the_hole's_images_already_included_eV": -0.02}}, {"line": "N 1s", "atom": "N4", "which_is": "N in Ti(NMe2)4, bonded to 2 C and Ti", "atoms_like_it_with_itself": 1, "bond_lengths_ang": {"C": [1.45, 1.45], "Ti": [1.97]}, "height_over_the_clean_face's_outermost_heavy_atom_ang": 3.8, "doubt": "With a hole in every cell the work function is under 2 eV, so the species probably draws too many electrons. In one such test, putting the holes twice as far apart cut those by 30%, and the line by 0.11 eV.", "binding_energy_eV": {"r²SCAN": 397.99, "RPBE": 398.02, "PBEsol": 398.23}, "shifts": [{"from": "free Ti(NMe2)4's N bonded to 2 C and Ti", "eV": {"r²SCAN": 0.45, "RPBE": 0.31, "PBEsol": 0.43}, "initial-state_part_in_r²SCAN_eV": 2.35, "final-state_part_in_r²SCAN_eV": -1.9}], "in_r²SCAN": {"bader_charge_without_and_with_the_hole_e": [-1.21, -1.16], "species'_gain_of_bader_electrons_with_the_hole": 0.76, "correction_for_the_hole's_images_already_included_eV": -0.1}}, {"line": "Co 2p3/2", "atom": "Co5", "which_is": "surface Co bonded to 7 Si, and to Ti of the species", "atoms_like_it_with_itself": 1, "bond_lengths_ang": {"Si": "2.26 to 2.33", "species Ti": [3.24]}, "height_over_the_clean_face's_outermost_heavy_atom_ang": -0.6, "binding_energy_eV": {"r²SCAN": 778.35, "RPBE": 778.41, "PBEsol": 778.41}, "shifts": [{"from": "the substrate's own line", "eV": {"r²SCAN": -0.19, "RPBE": -0.19, "PBEsol": -0.19}, "initial-state_part_in_r²SCAN_eV": -0.11, "final-state_part_in_r²SCAN_eV": -0.08}], "in_r²SCAN": {"bader_charge_without_and_with_the_hole_e": [-1.17, -0.87], "correction_for_the_hole's_images_already_included_eV": 0.0}}, {"line": "Si 2p3/2", "atom": "Si6", "which_is": "surface Si bonded to 3 Co and 2 Si, and to N of the species", "atoms_like_it_with_itself": 3, "bond_lengths_ang": {"Co": [2.27, 2.28, 2.29], "Si": [2.59, 2.61], "species N": [1.85]}, "height_over_the_clean_face's_outermost_heavy_atom_ang": 0.0, "binding_energy_eV": {"r²SCAN": 99.39, "RPBE": 99.49, "PBEsol": 99.56}, "shifts": [{"from": "the substrate's own line", "eV": {"r²SCAN": 0.0, "RPBE": 0.0, "PBEsol": -0.01}, "initial-state_part_in_r²SCAN_eV": -0.03, "final-state_part_in_r²SCAN_eV": 0.03}], "in_r²SCAN": {"bader_charge_without_and_with_the_hole_e": [0.96, 0.1], "correction_for_the_hole's_images_already_included_eV": 0.0}}], "agreement_of_the_functionals": {"shifts_whose_sign_they_agree_on": 4, "shifts_whose_sign_they_disagree_on": 0, "other_shifts_within_0.1_eV_of_zero_in_one_or_more": 2, "their_mean_span": "0.11 eV, or 29% of the shifts' mean size"}, "clean_face's_top_atoms'_binding_energies_in_r²SCAN_eV": ["Si bonded to 3 Co and 3 Si, 0.0 Å deep: 98.54", "Co bonded to 7 Si, 0.7 Å deep: 778.24", "Si bonded to 4 Co and 3 Si, 1.4 Å deep: 99.23", "Si bonded to 4 Co, 2.9 Å deep: 99.33"], "structure": {"about": "In Å, with z along the outward normal. The atoms with lines are numbered, and the rest of the species and the slab's nearest atoms follow.", "cell_ang": [[11.259, 0.0, 0.0], [-5.629, 9.75, 0.0], [0.0, 0.0, 24.0]], "atoms": ["Ti1 0.00 0.00 0.00", "N2 1.90 1.14 0.07", "C3 -1.83 2.47 0.62", "N4 -0.07 0.04 1.97", "Co5 1.82 -1.05 -2.47", "Si6 1.90 1.13 -1.79", "C -0.95 0.53 3.01", "C 1.04 -0.59 2.65", "H -1.29 -0.29 3.65", "H -0.40 1.24 3.67", "H -1.82 1.05 2.65", "H 1.56 0.12 3.30", "H 1.77 -1.01 1.97", "H 0.69 -1.41 3.30", "N -1.91 1.10 0.05", "C -3.05 0.34 0.62", "H -2.83 2.84 0.85", "H -1.22 2.50 1.52", "H -1.38 3.14 -0.11", "H -2.78 -0.21 1.52", "H -3.41 -0.38 -0.12", "H -3.87 1.02 0.84", "C 1.69 2.44 0.73", "C 3.13 0.56 0.64", "H 0.84 2.96 0.29", "H 2.58 3.07 0.60", "H 1.51 2.27 1.80", "H 3.29 -0.46 0.26", "H 3.98 1.17 0.32", "H 3.08 0.56 1.72", "C -1.26 -2.68 0.73", "N -0.03 -2.21 0.07", "C 1.09 -2.98 0.64", "H -2.14 -2.21 0.29", "H -1.36 -3.76 0.60", "H -1.22 -2.44 1.80", "H 2.04 -2.61 0.27", "H 1.06 -2.94 1.72", "H 0.99 -4.03 0.33", "Si -0.03 -2.21 -1.79", "Si -1.91 1.10 -1.81", "Si 0.00 0.00 -3.28", "Co -0.01 2.13 -2.52", "Co 3.76 2.18 -2.59", "Si 3.75 -2.16 -1.88", "Si 3.72 -0.01 -3.27", "Si 1.87 -3.22 -3.27", "Si 1.87 -1.08 -4.80", "Si 7.48 -2.18 -1.92", "Si 11.26 4.36 -1.92", "Si 1.86 3.24 -3.28", "Si 5.62 1.10 -1.95", "Si 7.49 4.33 -1.95", "Co -1.85 -1.06 -2.52", "Si 3.75 4.33 -1.94", "Co 5.62 5.41 -2.59", "Si 7.51 -0.01 -3.28", "Si 9.39 3.25 -3.28", "Co 9.37 5.42 -2.51", "Co 5.62 -1.07 -2.51", "Co 7.50 2.17 -2.59"]}, "run_times": ["the ground state of a slab in VASP, in PBEsol and then RPBE and then r²SCAN (118 atoms): 2,294 s on 16 vCPUs (AMD EPYC).", "a core hole of a slab in VASP, in PBEsol and then RPBE and then r²SCAN, 6 runs (118 atoms): 1,886 to 3,063 s each on 16 vCPUs (AMD EPYC, Intel Xeon)."]}